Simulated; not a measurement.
{"formula": "CaPdF6", "space_group": "P-31c", "property": "effective masses", "method": {"name": "r²SCAN without spin–orbit coupling or phonons, as the bare bands' conductivity masses, averaged over each edge's carriers at 300 K", "program": "The DFT code and BoltzTraP2 26.3.1"}, "notes": ["A carrier's mass is the harmonic mean over directions.", "The distance to the next band is the least at one k-point, among the states within 0.1 eV of the edge.", "The remaining notes are on the crystal's structure and ground state.", "In our tests on compounds of Rh, Ir, Pd, Pt or Au with oxygen or a halogen, the gap in r²SCAN was typically 30 to 50% narrower than HSE06's, which may itself be too wide."], "caution": "Some of these results are doubtful; see the notes after them.", "structure": {"cell": {"a": 5.138, "c": 9.857}, "sites": [["Ca", "2c", "1/3", "2/3", 0.25], ["Pd", "2b", 0, 0, 0], ["F", "12i", 0.0085, 0.3055, 0.6139]], "relaxed_in": "r²SCAN", "starting_structure": "a calculated one from the Alexandria database"}, "values": {"electron_mass_mₑ": 7.2, "electron_masses_by_direction_mₑ": {"in the ab plane": 12, "along c": 4.1}, "electron_density_of_states_mass_mₑ": 15, "effective_density_of_conduction_states_at_300_K_per_cm3": 1.4e+21, "conduction_bottom_at": "M", "distance_to_the_next_conduction_band_eV": 0.0, "hole_mass_mₑ": 6.0, "hole_masses_by_direction_mₑ": {"in the ab plane": 14, "along c": 2.8}, "hole_density_of_states_mass_mₑ": 14, "effective_density_of_valence_states_at_300_K_per_cm3": 1.3e+21, "valence_top_at": "M", "distance_to_the_next_valence_band_eV": 0.04}, "ground_state": {"method": "r²SCAN", "program": "dft", "energy_above_hull_meV_per_atom": 0, "magnetic_order": "none"}, "notes_on_the_results": {"notes": ["The gap of these bands, 2.59 eV, is well under HSE06's with spin–orbit coupling, 4.38, so their edges may be other states than the real ones, or have other shapes."], "on_the_method": {"known_error": "We have no test on bands as narrow as its electrons' and holes', whose masses depend strongly on the functional, and whose real carriers often hop as small polarons."}}, "run_times": {"this_property": ["r²SCAN single point with band energies (16 atoms, 48 k-points, bands at 40 k-points): 21 s on 4 vCPUs (AMD EPYC).", "r²SCAN single point with band energies, 4 runs (16 atoms, 48 k-points): from 14 s (bands at 134 k-points) to 27 s (bands at 320 k-points) on 16 vCPUs (AMD EPYC), summing to 79 s.", "BoltzTraP2, band interpolation and Boltzmann transport (16 atoms, 10 bands, 340 irreducible k-points): 10 s on 4 vCPUs (AMD EPYC).", "Together these used 23 vCPU-minutes."]}}